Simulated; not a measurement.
{"formula": "GdSF", "space_group": "P4/nmm", "property": "relaxed structure and formation energy", "method": {"name": "r²SCAN", "program": "dft", "known_error": "On oxides and halides in our tests, it missed measured formation enthalpies by 0.07 eV per atom and volumes by 1% on average. Its competing phases and elements may have used one too. Put on one zero, their energies agreed within 0.13 meV per atom in nine of ten, but about one magnetic run in fifty ended in another state."}, "notes": ["A learned potential took the relaxation's first steps, and DFT finished it. No distortion of lower symmetry was looked for, except any that an order of spins or orbitals brings, so the crystal may be unstable against one.", "The hull is built from a list of measured and predicted phases of these elements, in the same method. Most of those were relaxed by a learned potential and then loosely by DFT, which in a few left the potential's cell as it was.", "Its gap is called direct or indirect in the zone of the magnetic cell, which is twice as large as the crystal's primitive cell and folds its bands.", "The gap in r²SCAN is typically 20 to 30% too narrow, by our tests.", "r²SCAN can choose the wrong magnetic order, or give one to a crystal that really has none."], "structure": {"origin_choice": 2, "cell": {"a": 3.836, "c": 6.859}, "sites": [["Gd", "2c", 0.25, 0.25, 0.2287], ["S", "2c", 0.25, 0.25, 0.6465], ["F", "2a", 0.75, 0.25, 0]], "relaxed_in": "r²SCAN", "before_relaxation": {"source": "a measured one from the Crystallography Open Database", "space_group": "P4/nmm", "origin_choice": 2, "cell": {"a": 3.83, "c": 6.853}, "sites": [["Gd", "2c", 0.25, 0.25, 0.2295], ["S", "2c", 0.25, 0.25, 0.645], ["F", "2a", 0.75, 0.25, 0]]}}, "values": {"formation_energy_eV_per_atom": -3.308, "energy_above_hull_meV_per_atom": 0, "cohesive_energy_eV_per_atom": 5.93, "band_gap_eV": 1.75, "gap_is_direct": true, "least_direct_gap_eV": 1.75, "density_g_per_cm3": 6.86, "volume_Å3_per_atom": 16.82, "magnetic_order": "antiferromagnetic", "kind_of_order_is_decided_in_this_method": true, "net_moment_μB_per_formula_unit": 0.0, "dimensions_of_bonding": 3, "is_polar": false, "nearest_neighbours_Å": {"Gd–F": 2.48, "Gd–S": 2.84}, "neighbours": {"Gd": "4 F at 2.48 Å and 5 S (4 at 2.84 and 1 at 2.87 Å)", "S": "5 Gd (4 at 2.84 and 1 at 2.87 Å)", "F": "4 Gd at 2.48 Å"}, "shortest_distances_of_other_pairs_Å": {"Gd–Gd": 3.84}, "lowest_mixture_of_other_formulas": [{"formula": "Gd2S3", "space_group": "Pnma", "share_of_atoms": 0.556, "formation_energy_eV_per_atom": -2.356, "structure_is_from": "the Materials Project"}, {"formula": "GdF3", "space_group": "Pnma", "share_of_atoms": 0.444, "formation_energy_eV_per_atom": -4.412, "structure_is_by_analogy": true}], "energy_above_that_mixture_meV_per_atom": -38}, "measured": ["Measured at an unlisted temperature: a = 3.830 Å and c = 6.853 Å (Journal of Alloys and Compounds 323, 223, 2001; COD 1525880). The relaxed volume is 0.4% larger. In the measured cell, the relaxed fractional coordinates put every atom within 0.01 Å of its measured place.", "Measured: band gap 2.53 eV (optical absorption edge).", "Measured: density 6.85 g/cm³ (tetragonal PbFCl type, X-ray density).", "Measured: volume 16.75 Å³/atom (diffraction)."], "notes_on_the_results": {"notes": ["Through its 5 S and 4 F, Gd shares faces with 4 Gd, edges with 8 Gd, and corners with 4 Gd.", "The formation energy is relative to ferromagnetic hcp Gd, orthorhombic S₈ and F₂ molecules.", "Learned potentials relaxed some other structures of this formula and put them higher, and DFT didn't calculate them. The nearest is in space group R-3m, and is estimated to lie about 70 meV per atom higher.", "The relaxed crystal is itself among the listed phases, one from the Materials Project, and the Materials Project or the COD lists a sample in its space group."]}, "run_times": {"relaxation_and_ground_state": ["r²SCAN single point, 14 runs (spin-polarised): from 7 s (6 atoms, 100 k-points, light settings) to 13 s (6 atoms, 500 k-points) on 4 vCPUs (AMD EPYC), summing to 2.0 min.", "r²SCAN single point (12 atoms, 250 k-points, spin-polarised): 11 s on 16 vCPUs (AMD EPYC).", "r²SCAN relaxation (6 atoms, 100 k-points, spin-polarised, 6 steps): 12 s on 4 vCPUs (AMD EPYC).", "r²SCAN single point with band energies, 4 runs (12 atoms, 250 k-points, spin-polarised): from 10 s (bands at 6 k-points) to 17 s (bands at 82 k-points) on 16 vCPUs (AMD EPYC), summing to 51 s.", "Together these used 26 vCPU-minutes."]}}